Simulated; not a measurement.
{"formula": "HfTaCAs", "space_group": "P-3m1", "property": "orbital make-up of the electronic states", "method": {"name": "r²SCAN, with Löwdin's projections of the states", "program": "our DFT code", "known_error": "In our tests on 61 crystals, our DFT code and VASP agreed within 0.05 eV on a centre and 1 point on a share nine times in ten, but another choice of orbitals often changes a share by 10 to 60% of itself, and typically moves a centre by 0.1 eV, or by 0.3 for an early metal's d and 0.7 for a metal's p."}, "notes": ["Our DFT code projects the states on free atoms' orbitals, made orthogonal by Löwdin's method, and our own script averages over energy, so counts and shares are approximate.", "A shell's centre is the mean energy of the middle 80% of its filled states, over all its element's atoms, and its marks are the means around their 10% and 90% points. Its count includes its share of the bonds, so a formally empty shell has one too.", "Energies are from the Fermi level, and states are counted down to −17 eV. A shell may have gaps between its marks, so its centre is a mean and needn't be a level. Weight in a distant band can pull a mark far out, and the centre too.", "Densities of states are of both spins, and are converged to about 5%, except beside narrow peaks and in dips. Those at the Fermi level are averaged over about 0.1 eV, so beside a steep edge they take in its tail.", "The rest of the states lies in shells that aren't named, such as most elements' outer s, or in no orbital, as between the atoms. Most metals' empty p shells aren't projected on, so their neighbours' counts and shares take in part of that weight.", "These states are calculated without spin–orbit coupling, which would split Hf 5d and Ta 5d."], "values": {"filled_shells": {"Hf 5d": {"electrons_per_atom": 3.0, "centre_eV": null, "lower_mark_eV": null, "upper_mark_eV": -0.9}, "Ta 5d": {"electrons_per_atom": 3.9, "centre_eV": null, "lower_mark_eV": null, "upper_mark_eV": -1.1}, "C 2p": {"electrons_per_atom": 3.3, "centre_eV": -4.45, "lower_mark_eV": -6.6, "upper_mark_eV": -2.8}, "As 4s": {"electrons_per_atom": 1.5, "centre_eV": -11.95, "lower_mark_eV": -13.2, "upper_mark_eV": -8.6}, "As 4p": {"electrons_per_atom": 3.7, "centre_eV": -3.95, "lower_mark_eV": -6.4, "upper_mark_eV": -1.5}}, "states_at_the_fermi_level_per_eV_per_atom": 0.15, "mean_states_per_eV_per_atom_in_ranges_from_the_fermi_level": {"−1.5 to 0 eV": 0.31, "−0.3 to 0 eV": 0.098, "0 to 0.3 eV": 0.23, "0 to 1.5 eV": 0.32}, "shares_at_the_fermi_level_percent": {"Hf 5d": 44, "Ta 5d": 31, "As 4p": 15, "C 2p": 6, "As 4s": 1, "the rest": 3}, "states_at_the_fermi_level_per_eV_per_atom_of_its_element": {"Hf 5d": 0.26, "Ta 5d": 0.18, "C 2p": 0.034, "As 4s": 0.005, "As 4p": 0.086}}, "structure": {"cell": {"a": 3.368, "c": 12.135}, "sites": [["Hf", "2d", "1/3", "2/3", 0.1015], ["Ta", "2d", "1/3", "2/3", 0.4083], ["C", "1a", 0, 0, 0], ["C", "1b", 0, 0, 0.5], ["As", "2d", "1/3", "2/3", 0.7399]], "relaxed_in": "r²SCAN", "starting_structure": "a calculated one from the Open Quantum Materials Database"}, "ground_state": {"method": "r²SCAN", "program": "our DFT code", "energy_above_hull_meV_per_atom": 0, "magnetic_order": "none"}, "notes_on_the_results": {"notes": ["Part of Hf 5d lies far down, among the s bands, which pull its lower mark down to −10.0 eV, and can pull its centre too, which comes out at −3.80 eV, so neither is given as a value.", "Part of Ta 5d lies far down, among the s bands, which pull its lower mark down to −9.6 eV, and can pull its centre too, which comes out at −3.99 eV, so neither is given as a value.", "Within 1.5 eV of the Fermi level the density of states, per eV and atom and averaged over about 0.1 eV, is highest (0.54) at −1.05 eV. It stays above half of that from −2.23 to −0.63 eV, which reaches beyond those 1.5 eV. Within 1.5 eV of the Fermi level it is lowest (0.085) at −0.25 eV."]}, "run_times": {"this_property": ["Our DFT code, r²SCAN single point with density of states (8 atoms, 432 k-points, 2,904-point k-mesh for the density of states): 15 s on 16 vCPUs (AMD EPYC)."]}}